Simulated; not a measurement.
{"formula": "KHg2GaBr4", "space_group": "Fddd", "property": "electric field gradients and quadrupole couplings", "method": {"name": "r²SCAN+rVV10", "program": "dft", "known_error": "These runs use's own PAW data, which differ from the ground state's."}, "notes": ["The gradients are for atoms at rest. Vzz is the tensor's principal value of largest size. A coupling is the size of eQVzz/h, for the isotope's tabulated quadrupole moment Q (Stone, IAEA, INDC(NDS)-0833, 2021).", "Spin–orbit coupling is left out, which can move the gradients at and beside Hg. In our tests it moved some heavy elements' by next to nothing, and Bi's in Bi₂Se₃ by over half.", "We haven't compared a gradient at Hg with measurement, so the known error doesn't cover it.", "The remaining notes are on the crystal's structure and ground state.", "The gap of a halide in r²SCAN+rVV10 is typically 25 to 35% too narrow, by our tests."], "caution": "Some of these results are doubtful; see the notes after them.", "structure": {"origin_choice": 2, "cell": {"a": 8.008, "b": 11.85, "c": 25.169}, "sites": [["K", "8a", 0.125, 0.125, 0.125], ["Hg", "16g", 0.125, 0.125, 0.2803], ["Ga", "8b", 0.125, 0.125, 0.625], ["Br", "32h", 0.0466, 0.2642, 0.8214]], "relaxed_in": "r²SCAN+rVV10", "starting_structure": "a calculated one from the Alexandria database"}, "values": {"sites": {"K": {"Vzz_1e21_V_per_m2": -2.2, "asymmetry": 0.11, "isotope": "39K", "quadrupole_coupling_size_MHz": 3.21, "highest_NQR_line_MHz": 1.61}, "Hg": {"Vzz_1e21_V_per_m2": -2.95, "asymmetry": 0.29, "Vzz_axis": "at 83° to its shortest bond (to Hg)", "isotope": "201Hg", "quadrupole_coupling_size_MHz": 27.6, "highest_NQR_line_MHz": 14.0}, "Ga": {"Vzz_1e21_V_per_m2": 0.85, "asymmetry": 0.83, "isotope": "69Ga", "quadrupole_coupling_size_MHz": 3.52, "highest_NQR_line_MHz": 1.95}, "Br": {"Vzz_1e21_V_per_m2": 35.9, "asymmetry": 0.14, "isotope": "79Br", "quadrupole_coupling_size_MHz": 268, "highest_NQR_line_MHz": 134}}}, "ground_state": {"method": "r²SCAN+rVV10", "program": "dft", "energy_above_hull_meV_per_atom": 152, "magnetic_order": "none"}, "notes_on_the_results": {"notes": ["Where the asymmetry is near 1, Vzz's sign and axis say little."]}, "run_times": {"this_property": ["r²SCAN+rVV10 single point with electric field gradients (16 atoms, 96 k-points): 22 s on 4 vCPUs (Intel Xeon)."]}}